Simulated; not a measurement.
{"formula": "Sr2BiPtO6", "space_group": "C2/m", "property": "altermagnetism and spin splitting", "method": {"name": "r²SCAN", "program": "dft", "known_error": "Its classing of a given order agreed with a second analysis for all 137 antiferromagnets in our tests, so it is as sure as the calculated order and structure."}, "notes": ["The values leave out spin–orbit coupling.", "The remaining notes are on the crystal's structure and ground state.", "With spin–orbit coupling a gap in r²SCAN is usually too narrow, so it needn't be nearer the real one than the gap without.", "The magnetic orders were compared without spin–orbit coupling, which is strong on Pt, and can change which is lowest.", "r²SCAN can choose the wrong magnetic order, or give one to a crystal that really has none."], "caution": "The crystal's structure or ground state is in some doubt; see the notes after the results.", "values": {"is_altermagnet": false, "largest_spin_moment_within_a_sphere_μB": 0.4}, "structure": {"cell": {"a": 11.407, "b": 5.572, "c": 5.001, "beta": 109.95}, "sites": [["Sr", "4i", 0.2662, 0, 0.7908], ["Bi", "2a", 0, 0, 0], ["Pt", "2d", 0, 0.5, 0.5], ["O", "4i", 0.1816, 0, 0.2711], ["O", "8j", 0.0794, 0.2601, 0.7868]], "relaxed_in": "r²SCAN", "starting_structure": "a calculated one from the Alexandria database"}, "ground_state": {"method": "r²SCAN", "program": "dft", "energy_above_hull_meV_per_atom": 61, "magnetic_order": "antiferromagnetic"}, "notes_on_the_results": {"notes": ["In the calculated order, spins are opposed in all of the Pt–Pt pairs at 5.00 Å and in all at 5.57 Å. The real crystal's pattern can be another.", "It isn't an altermagnet, since a translation takes one spin's atoms to the other's, which makes the two spins' bands the same at every k-point. None of the orders that were searched is one.", "The remaining notes are on the crystal's structure and ground state.", "Without a U, the gap in r²SCAN of a compound with moments on an open d shell can be several times too narrow."]}}